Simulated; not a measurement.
{"formula": "WPd6Al", "space_group": "P4/mmm", "property": "optical response and colour of a metal", "method": {"name": "r²SCAN", "program": "dft", "known_error": "In our tests on 21 metals, its reflectance near 633 nm missed the measured one by 4 percentage points in the median, but by 19 to 28 in copper, TiN and AuAl₂, and in an earlier test by 38 in VN."}, "notes": ["The spectrum is that of independent particles, without local fields or spin–orbit coupling. The free electrons' damping isn't calculated, but taken as 0.1 eV. The transitions between bands are smeared by 0.1 eV, and their lifetimes, which would smooth peaks and dips, are left out.", "A reflectance is a flat surface's at normal incidence, and the colour is that of its mirror reflection in daylight. They and ε are means over polarisations. The film is free-standing and has that mean ε, and the sunlight is AM1.5G. The sphere is far smaller than the wavelength, and a value for a range is a mean over photon energy.", "These are the figures of the magnetic order that is given, and can change much with that order. The plasma energy and colour can be far off if the moments are false.", "The lowest plasmon is taken as the first energy at which ε₁ rises through zero with an ε₂ under 2, or under 5 if that zero is sharp. The strongest peak of energy loss can lie far higher. Over 8 eV ε₁ often grazes zero, so the plasmon can be many eV wide, and another zero could have counted. Its energy hasn't been tested against measurement."], "caution": "The crystal's structure or ground state is in some doubt; see the notes after the results.", "structure": {"cell": {"a": 3.881, "c": 7.803}, "sites": [["W", "1a", 0, 0, 0], ["Pd", "1c", 0.5, 0.5, 0], ["Pd", "1d", 0.5, 0.5, 0.5], ["Pd", "4i", 0, 0.5, 0.2461], ["Al", "1b", 0, 0, 0.5]], "relaxed_in": "r²SCAN", "starting_structure": "a calculated one from the Alexandria database"}, "values": {"unscreened_plasma_energy_of_free_electrons_eV": 3.19, "least_unscreened_plasma_energy_over_polarisations_eV": 2.59, "polarisation_of_plasmon_and_onset": "across c", "lowest_plasmon_eV": 21.39, "interband_onset_eV": null, "reflectance_percent": {"450 nm": 64, "550 nm": 67, "633 nm": 61, "650 nm": 61}, "permittivity_at_633_nm": {"ε1": 7.6, "ε2": 38}, "interband_ε2": {"0.5 eV": 37, "0.75 eV": 33, "1 eV": 42, "1.25 eV": 47, "1.5 eV": 36, "2 eV": 38, "3 eV": 18, "5 eV": 6.6}, "colour_CIELAB": {"L*": 85, "a*": -4, "b*": 1, "C*": 4}, "sunlight_absorbed_by_an_opaque_piece_percent": 38, "daylight_through_a_10_nm_film_percent": 10, "width_of_hyperbolic_range_eV": 0.0, "absorption_of_a_small_sphere_in_water_um2_per_um3": {"400 to 700 nm": 9.3, "700 to 1350 nm": 2.9}, "mean_interband_ε2_from_800_to_2500_nm": 39}, "ground_state": {"method": "r²SCAN", "program": "dft", "energy_above_hull_meV_per_atom": 73, "magnetic_order": "ferromagnetic", "kind_of_order_is_decided_in_this_method": false}, "notes_on_the_results": {"notes": ["The free electrons' plasma energy is 3.19 eV (3.4 across c and 2.6 along c). The plasmon is given for light polarised across c, where the crystal conducts best. That polarisation's ε₁ first rises through zero at 0.56 eV, but with an ε₂ of 44 that is too damped to count as a plasmon. The lowest zero that is sharp, or has little loss, is the plasmon at 21.39 eV.", "Up to 8 eV, the mean ε₂ of the transitions between bands has a local peak of 51 at 1.2 eV. For light polarised across c, the ε₂ of the transitions between bands is already over 1 at 0.3 eV, the lowest energy that is looked at, so no onset is given. A clear window, in which it stays under 1 just above the plasmon, is looked for only where the plasmon lies under 5 eV.", "The absorption of a small sphere of it in water has no strong, clear peak between 0.5 and 5 eV, but rises to 82 μm² per μm³ by 5 eV. The sphere's plasmon needs ε₁ near −3.5 and a small ε₂.", "From 1.31 eV to 1.42 eV, ε₁ is negative for one polarisation and positive for another, and that is the widest of several such stretches. But to count as hyperbolic it has to be larger in size than ε₂ in both, and no such range is 0.05 eV wide. Within that stretch it comes nearest at 1.36 eV, where ε is −1.3 + 46i across c and 28 + 31i along c.", "The remaining notes are on the crystal's structure and ground state.", "The magnetic order is undecided, since the lowest states are too close to rank with confidence. DFT often gives a metal weak moments that the real one lacks, so this one's may not be real.", "The moments vanish in a run with spin–orbit coupling, so the magnetic order that is given may exist only without it."]}, "run_times": {"this_property": ["r²SCAN single point with independent-particle optics (8 atoms, 784 k-points, 196-point k-mesh for the optics, 136 bands, k·p interpolation between the k-points, spin-polarised): 2.4 min on 4 vCPUs (Intel Xeon)."]}}